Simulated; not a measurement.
{"fragment": "O", "formula": "O", "covered_by": "C*, 6 in the cell, or 5.6 a nm²", "face": "Rh(211)", "about": "Part of a network of reactions for the thermal atomic layer deposition of Rh on itself. The slab was cut from the crystal at rev-vdW-DF2's lattice (a = 3.811 Å), and is 8.4 Å thick, with its lowest 50% of atoms held. It has (111) terraces three atoms wide, between (100) steps. In rev-vdW-DF2's tests of this slab with Cl, CO and an adatom, a finer k-mesh than the energies' moved an energy of adsorption by up to 0.02 eV (1.3%), a wider cell (where the site was the same) by 0.006 eV (0.4%), and more held layers by 0.03 eV (1.7%), where the percentages are of those energies' mean size. The clean slab has no moment in rev-vdW-DF2, but r²SCAN+rVV10 has a magnetic state that is 2 meV an atom lower, which isn't used.", "method": "Plane-wave PAW DFT in our DFT code. rev-vdW-DF2 made the structures and vibrations, from starts that learned potentials proposed, and r²SCAN+rVV10, optB88-vdW and RPBE are single points on those structures. optB88-vdW is close kin to rev-vdW-DF2, so their agreement shows little. RPBE has no dispersion, so it binds large fragments too weakly, to the slab and to each other. A star marks what is adsorbed. Energies are electronic, with no zero-point energy unless they say so. PET-MAD ran with D3 dispersion. The slab is Rh72, with its lowest 36 atoms held, in a cell of 1.07 nm² by 22.5 Å, with a dipole correction. Its k-mesh is 2×2 shifted for structures and 3×3 for energies, which are extrapolated from a Gaussian smearing of 0.2 eV. Each energy had a search for lower electronic states. rev-vdW-DF2's also tested for a magnet, and the other methods have spin only where it found one. In a bond or a structure the slab's atoms are marked (s) and the layer's (l), and z is from the slab's highest atom under the layer alone. Atoms count as bonded within 1.22 times the sum of their covalent radii plus 0.1 Å, and hollows of different stacking aren't told apart. Wavenumbers are with the slab held still, so by the reduced mass the stretch of a bond to one of its atoms is too low, by up to about half where that atom is much the lighter. The layer is held still too, so the stretch of a heavy atom's bond to one of its light atoms can be several times too low. The layer's copies are spectators, and whatever the equation names is added to them. Every structure has that same count, which stay whole on the slab but are arranged anew, and its energy is taken against the layer alone, as its own search arranged it, which needn't be the lowest way. What is added can squeeze the spectators into the rest of a small cell, which can cost more than on a wide face at this coverage. Only a metal atom that is added, bare or in a complex, may bond to spectators, and not if one of its ligands is their like. Any other bond to one counts as another species, and so as another step. Whether such a layer would form, or last at a process's temperature, isn't tested here.", "the_layer_alone_in_rev-vdW-DF2": {"copies_by_their_bonds": {"C to 5 Rh": 4, "C to 3 Rh": 2}, "copies_under_a_slab_atom": 4, "it_rebuilds_the_face": "It moves atoms of the slab by up to about 1.1 Å."}, "known_errors": ["Against 9 binding energies of H, O and small molecules on Ru, Rh and Ir, derived from measurements, the mean absolute error was 0.33 eV (29% of the mean size) in rev-vdW-DF2, 0.49 (43%) in r²SCAN+rVV10, 0.33 (29%) in optB88-vdW and 0.29 (25%) in RPBE. In rev-vdW-DF2, all of them were too strong. RPBE's error is mostly that of NH₃ and two alkanes, which it binds too weakly or not at all. In rev-vdW-DF2, 7 differences between them of over 0.2 eV (0.61 on average) were 25% off, and 100% had the right sign. So rev-vdW-DF2 missed our pass mark (0.2 eV and 25%, with differences under 50% off and 85% right in sign). Trends between faces are barely tested. No measured case had a halogen, a precursor or a large ligand, or was on Mo or a compound.", "That check is of clean faces. Among spectators only two values were checked, water's binding among O on Ru and CO's barrier to burning among O on Rh (with 0.44 of a layer, against the measured 0.5), and the mean absolute error was 0.18 eV (20% of the mean size) in rev-vdW-DF2, 0.33 (37%) in r²SCAN+rVV10, 0.18 (21%) in optB88-vdW and 0.27 (30%) in RPBE. These are too few for a pass.", "A lower arrangement may exist. A fragment that is no step's reactant has seldom had such a start.", "Of 161 random states and tops on covered faces, a search twice as long from another seed found one lower by over 0.1 eV for 29 (18%), by 1.12 eV at most, and only a higher one for 25. It found one for 1 of the 2 that had none.", "In 14 random cases with no spin in the narrower cells, VASP's r²SCAN+rVV10 gave the saddles' heights over their two ends within 0.008 eV of this program's on average (1.0% of their mean size), and 0.04 eV at worst."], "search": "The learned potential PET-MAD relaxed 124 starts, and then 64 changes to the lowest. Some were set aside, as it bonded to a spectator (1 start). Another learned potential relaxed the lowest again. DFT relaxed 5 of the proposed structures.", "reaction": "H2O(g) → O* + H2(g)", "its_energy_eV": {"covered": {"rev-vdW-DF2": 0.19, "r²SCAN+rVV10": 0.16, "optB88-vdW": 0.16, "RPBE": 0.59, "range": "0.43 eV, 156% of their mean size (0.03 eV without RPBE)", "signs": "agree"}, "clean": {"rev-vdW-DF2": 0.09, "r²SCAN+rVV10": 0.11, "optB88-vdW": 0.03, "RPBE": 0.37}}, "rise_from_the_clean_face_eV": {"rev-vdW-DF2": 0.1, "r²SCAN+rVV10": 0.05, "optB88-vdW": 0.12, "RPBE": 0.22, "range": "0.17 eV, 139% of their mean size (0.07 eV without RPBE)", "signs": "agree"}, "in_rev-vdW-DF2": {"bonded": "O to 3 Rh", "bonded_on_the_clean_face": "O to 2 Rh", "bonds_to_the_slab_Å": {"O1–Rh(s)": [1.99, 2.03, 2.04]}, "bader_charge_e": -0.78, "work_function_eV": {"the_layer_alone": 5.21, "with_it": 5.4}, "wavenumbers_cm-1": "306 308 528", "to_the_nearest_spectators_Å": ["O1–C(l) 3.94", "O1–C(l) 3.95", "O1–C(l) 4.15"], "structure_Å": "O1 0.00 0.00 0.34; Rh(s) -0.58 -0.75 -1.41; Rh(s) -0.23 1.74 -0.69; Rh(s) 1.76 0.20 -0.67; C(l) 3.59 0.18 -1.29; C(l) -0.57 3.54 -1.32; C(l) 2.82 -3.00 -0.20"}, "notes_on_the_results": {"doubts": ["O*, with the layer, moves an atom of the slab by about 1.1 Å, so it doesn't simply lie on the face as that was cut."]}, "run_times": ["a search for a fragment's layers with the learned potential PET-MAD (90 atoms): 3,652 s on 16 vCPUs (AMD EPYC).", "anneals by molecular dynamics, and relaxations with a learned potential, and not DFT (78 atoms): 40 s on one shared H100.", "relaxations with a learned potential, and not DFT, 2 runs (78 to 79 atoms): 1 s each on one shared H100.", "rev-vdW-DF2 relaxation of a slab in our DFT code, 9 runs (78 to 79 atoms): 66 to 374 s each on 16 vCPUs (AMD EPYC, Intel Xeon).", "rev-vdW-DF2 single point on a slab in our DFT code, with a search for lower electronic states, 5 runs (78 to 79 atoms): 64 to 456 s each on 16 vCPUs (AMD EPYC, Intel Xeon).", "a search for a fragment's poses with the learned potential PET-MAD (73 atoms): 37 s on 16 vCPUs (AMD EPYC).", "a search for a fragment's poses among spectators with the learned potential PET-MAD (79 atoms): 365 s on 16 vCPUs (AMD EPYC).", "r²SCAN+rVV10 single point on a slab in our DFT code, with a search for lower electronic states, 2 runs (78 to 79 atoms): 115 to 119 s each on 16 vCPUs (AMD EPYC).", "optB88-vdW single point on a slab in our DFT code, with a search for lower electronic states, 2 runs (78 to 79 atoms): 47 to 72 s each on 16 vCPUs (AMD EPYC, Intel Xeon).", "RPBE single point on a slab in our DFT code, with a search for lower electronic states, 2 runs (78 to 79 atoms): 48 to 75 s each on 16 vCPUs (AMD EPYC, Intel Xeon).", "rev-vdW-DF2 force constants of an adsorbate by finite differences in our DFT code (79 atoms): 182 s on 16 vCPUs (Intel Xeon)."]}